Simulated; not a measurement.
{"material": "amorphous Tb₀.₈Si₀.₂O₁.₆ on GaN", "family": "amorphous insulators on GaN and silicon carbide", "design": {"channel": "GaN", "host": "Tb", "guest": "Si", "share": 0.2, "nitrogen": 0}, "what": "one cell of amorphous Tb₀.₈Si₀.₂O₁.₆", "formula": "Tb32O64Si8", "method": "Quenched from the melt with the learned potential PET-MAD, which also gave the vibrations, and relaxed with its cell in r²SCAN (our DFT code). The gap with vibrations is from one snapshot, so its difference from the gap at rest is noisy. A gap is at Γ. It passes over one filled level for every 20 anions, and up to as many empty ones that are spread over fewer than ten atoms. The optical permittivity is from r²SCAN in VASP.", "check_against_measurements": {"summary": "Barriers for holes were compared with 18 photoemission values from three groups, mostly of simple oxides on GaN. A change of insulator within one group's values was 0.63 eV off, against 1.03 eV for predicting no change, but among the metal oxides alone it was hardly better than predicting no change. Barriers for electrons failed the same check (1.6 eV off, no better than no change), and oxynitrides, the interface's own dipole and the other properties are unchecked.", "properties": {"barrier for holes": {"bar": "missed, with an error in a change of 0.63 eV, where 0.5 was allowed and predicting no change gives 1.03", "least_change_taken_as_resolved": "0.65 eV"}}, "failed": {"barrier for electrons": "an error in a change of 1.63 eV, against a bar of 0.50 and 1.60 for predicting no change"}}, "known_limit": "Against 12 measured cases on GaN and SiC, ten of this method's conduction edges were within about 0.8 eV, as often high as low. MgO's was about 3 eV too low, and that of an oxide of Al and Ti 1.5 eV too high. So a change in the barrier for electrons between insulators was no better than predicting none. Where our DFT code holds a lanthanide's 4f shell in the core, it uses pslibrary's PAW files with an added f projector. That projector was set by agreement with VASP, so a repeat in VASP isn't wholly independent.", "caveats": ["The learned potential treated Tb as Y. DFT has Tb with its 4f shell in the core, so the edges leave out any 4f levels.", "By our own rule, a cell is partly crystallised if its cations' strongest Bragg peak is over half a perfect crystal's. Glassy ones have 0.15 to 0.4 of it, and some lie between.", "The hybrid's gaps of these glasses can miss those of real films by about 2 eV either way. Silica's is 9.9 eV against a measured 8.9 (Afanas'ev and Stesmans, 2000), and MgO's barriers on GaN are 2.3 eV for holes and 0.1 for electrons, against a measured 1.2 and 2.8 (Supardan and colleagues, 2019)."], "quench_ps": 13.8, "partly_crystallised": false, "density_g_cm3": 6.893, "optical_permittivity_zz": 3.534, "gap_ev": {"r2scan": 4.344, "hse06": 5.327, "dielectric_dependent_pbe0": 6.358, "dielectric_dependent_pbe0_with_vibrations": 6.136}, "cations": {"Si": {"anions_around": 4.0, "median_bond_angstrom": 1.633}, "Tb": {"anions_around": 6.281, "median_bond_angstrom": 2.302}}, "largest_force_left_ev_angstrom": 0.023, "structure_from_learned_potential": {"lattice_angstrom": [[11.497, 0.0, 0.0], [0.0, 11.497, 0.0], [0.0, 0.0, 11.497]], "sites_fractional": [["O", 0.4514, 0.2126, 0.1859], ["O", 0.0905, 0.8581, 0.6573], ["O", 0.2648, 0.563, 0.2256], ["O", 0.5396, 0.7752, 0.6059], ["O", 0.8072, 0.6412, 0.2942], ["O", 0.6785, 0.486, 0.5176], ["Tb", 0.2677, 0.5147, 0.4323], ["Tb", 0.8234, 0.3673, 0.5925], ["Tb", 0.5617, 0.7761, 0.0226], ["O", 0.0036, 0.3087, 0.8959], ["Tb", 0.5236, 0.2711, 0.3449], ["O", 0.5002, 0.3461, 0.8504], ["O", 0.7257, 0.2515, 0.3751], ["Tb", 0.2482, 0.3842, 0.9075], ["Tb", 0.7908, 0.8428, 0.2855], ["O", 0.7094, 0.1805, 0.1584], ["Tb", 0.4796, 0.8772, 0.4569], ["Tb", 0.445, 0.5217, 0.1822], ["O", 0.4549, 0.7061, 0.1573], ["O", 0.2347, 0.7588, 0.8069], ["Si", 0.4688, 0.1336, 0.6144], ["Tb", 0.0307, 0.299, 0.3652], ["Tb", 0.6946, 0.6858, 0.5383], ["O", 0.5473, 0.0219, 0.5715], ["O", 0.4737, 0.0542, 0.3502], ["O", 0.7372, 0.7302, 0.734], ["Tb", 0.7374, 0.5821, 0.8483], ["O", 0.1015, 0.5128, 0.8591], ["O", 0.4817, 0.1148, 0.7535], ["O", 0.7281, 0.9973, 0.8503], ["Si", 0.2133, 0.8735, 0.7248], ["O", 0.7752, 0.9284, 0.5993], ["O", 0.9772, 0.0408, 0.0071], ["O", 0.9543, 0.7872, 0.8711], ["Tb", 0.7483, 0.4574, 0.3213], ["O", 0.3756, 0.3929, 0.0577], ["Si", 0.4939, 0.4861, 0.8581], ["O", 0.2189, 0.2609, 0.7587], ["O", 0.52, 0.2469, 0.5465], ["Si", 0.7874, 0.1658, 0.2746], ["O", 0.7303, 0.3037, 0.9485], ["O", 0.1645, 0.8277, 0.0715], ["O", 0.1462, 0.6503, 0.4753], ["Tb", 0.8325, 0.8983, 0.9768], ["Tb", 0.6224, 0.8956, 0.7274], ["Tb", 0.5598, 0.3106, 0.0464], ["Si", 0.2435, 0.2618, 0.6223], ["O", 0.2494, 0.1743, 0.9677], ["O", 0.5998, 0.4084, 0.2125], ["O", 0.6788, 0.899, 0.1232], ["Tb", 0.1066, 0.7049, 0.9373], ["O", 0.1068, 0.0372, 0.4774], ["Tb", 0.9061, 0.8223, 0.6846], ["Tb", 0.2687, 0.2355, 0.1456], ["O", 0.1169, 0.2454, 0.5568], ["O", 0.3004, 0.3784, 0.574], ["O", 0.008, 0.0859, 0.6944], ["O", 0.0017, 0.827, 0.3448], ["O", 0.4295, 0.933, 0.0699], ["O", 0.8901, 0.5033, 0.9524], ["O", 0.7768, 0.0361, 0.3299], ["O", 0.3616, 0.5335, 0.8416], ["Tb", 0.8732, 0.6202, 0.1088], ["Si", 0.9774, 0.4444, 0.8557], ["O", 0.2153, 0.2527, 0.3306], ["O", 0.7317, 0.2198, 0.6615], ["O", 0.9075, 0.8176, 0.1309], ["Tb", 0.9767, 0.6241, 0.4023], ["O", 0.8836, 0.6958, 0.546], ["Si", 0.0348, 0.1235, 0.5643], ["Tb", 0.8786, 0.2981, 0.0562], ["O", 0.0664, 0.6031, 0.1111], ["Tb", 0.6592, 0.1754, 0.8319], ["O", 0.3265, 0.1453, 0.5812], ["O", 0.311, 0.8618, 0.6213], ["O", 0.4917, 0.8279, 0.85], ["O", 0.9209, 0.1999, 0.2391], ["Tb", 0.0505, 0.9451, 0.1628], ["O", 0.1463, 0.3872, 0.1022], ["O", 0.8602, 0.4362, 0.1761], ["Tb", 0.0884, 0.1226, 0.8641], ["O", 0.5653, 0.538, 0.9701], ["Tb", 0.3141, 0.8338, 0.179], ["O", 0.0886, 0.4752, 0.3101], ["O", 0.304, 0.8719, 0.3685], ["O", 0.5638, 0.5414, 0.7438], ["O", 0.5386, 0.1292, 0.9837], ["O", 0.9205, 0.1811, 0.5009], ["Tb", 0.5572, 0.0435, 0.1606], ["Tb", 0.4943, 0.4434, 0.5789], ["Tb", 0.3851, 0.0388, 0.9113], ["Tb", 0.1464, 0.8364, 0.4732], ["O", 0.6372, 0.7998, 0.3916], ["Si", 0.1416, 0.5059, 0.1807], ["O", 0.8953, 0.4598, 0.7399], ["O", 0.9088, 0.4321, 0.4388], ["O", 0.2222, 0.9876, 0.8075], ["O", 0.4405, 0.4393, 0.3764], ["Tb", 0.7403, 0.0898, 0.5233], ["Tb", 0.2765, 0.0774, 0.3784], ["O", 0.7409, 0.7046, 0.9896], ["Tb", 0.3994, 0.698, 0.7152], ["O", 0.3898, 0.5947, 0.5554], ["O", 0.2162, 0.0377, 0.2055]]}, "structure_after_r2scan": {"lattice_angstrom": [[11.623, 0.269, -0.063], [0.269, 11.145, 0.17], [-0.063, 0.17, 11.79]], "sites_fractional": [["O", 0.457, 0.2215, 0.1819], ["O", 0.085, 0.8628, 0.6591], ["O", 0.262, 0.5598, 0.2317], ["O", 0.5381, 0.7753, 0.612], ["O", 0.8169, 0.6345, 0.2843], ["O", 0.6853, 0.479, 0.5155], ["Tb", 0.2656, 0.5063, 0.4306], ["Tb", 0.842, 0.3707, 0.5994], ["Tb", 0.557, 0.7725, 0.0195], ["O", 0.0138, 0.3068, 0.9017], ["Tb", 0.5307, 0.2651, 0.3401], ["O", 0.5086, 0.3407, 0.8486], ["O", 0.7326, 0.2488, 0.364], ["Tb", 0.2481, 0.385, 0.9072], ["Tb", 0.781, 0.8351, 0.284], ["O", 0.7136, 0.173, 0.1538], ["Tb", 0.4767, 0.867, 0.4533], ["Tb", 0.4391, 0.5203, 0.1841], ["O", 0.4472, 0.7088, 0.1521], ["O", 0.2353, 0.7574, 0.8032], ["Si", 0.4722, 0.1279, 0.6078], ["Tb", 0.0136, 0.3056, 0.3384], ["Tb", 0.6936, 0.6764, 0.5544], ["O", 0.5469, 0.0126, 0.5618], ["O", 0.4629, 0.0508, 0.3433], ["O", 0.7368, 0.7248, 0.7428], ["Tb", 0.7355, 0.5693, 0.8595], ["O", 0.097, 0.5206, 0.8662], ["O", 0.4941, 0.1081, 0.7435], ["O", 0.723, 0.9984, 0.8496], ["Si", 0.209, 0.8767, 0.7212], ["O", 0.7767, 0.9317, 0.6093], ["O", 0.9607, 0.0639, 0.0117], ["O", 0.9541, 0.7961, 0.878], ["Tb", 0.7488, 0.4564, 0.3221], ["O", 0.3764, 0.4022, 0.0499], ["Si", 0.4937, 0.4848, 0.8468], ["O", 0.2256, 0.2613, 0.759], ["O", 0.5268, 0.2388, 0.5374], ["Si", 0.7861, 0.1517, 0.2715], ["O", 0.7338, 0.3092, 0.9464], ["O", 0.1568, 0.8478, 0.0726], ["O", 0.1429, 0.6439, 0.4828], ["Tb", 0.8271, 0.9013, 0.9797], ["Tb", 0.6185, 0.9003, 0.7272], ["Tb", 0.5643, 0.3152, 0.0441], ["Si", 0.2472, 0.2639, 0.6259], ["O", 0.2514, 0.1743, 0.9686], ["O", 0.6045, 0.4122, 0.2085], ["O", 0.6739, 0.8885, 0.124], ["Tb", 0.1137, 0.7187, 0.9406], ["O", 0.1066, 0.0447, 0.484], ["Tb", 0.9045, 0.8113, 0.6906], ["Tb", 0.2723, 0.2305, 0.1454], ["O", 0.123, 0.2572, 0.5579], ["O", 0.3111, 0.3785, 0.5789], ["O", 0.0146, 0.1075, 0.6972], ["O", 0.9951, 0.8307, 0.3497], ["O", 0.4254, 0.9404, 0.0687], ["O", 0.8922, 0.4924, 0.9658], ["O", 0.7561, 0.0267, 0.3363], ["O", 0.3605, 0.5297, 0.8275], ["Tb", 0.8839, 0.6174, 0.1108], ["Si", 0.9797, 0.4473, 0.8661], ["O", 0.2109, 0.2633, 0.3264], ["O", 0.7332, 0.2307, 0.6601], ["O", 0.9067, 0.8205, 0.1356], ["Tb", 0.975, 0.6267, 0.4078], ["O", 0.8799, 0.6856, 0.5538], ["Si", 0.0393, 0.1379, 0.5673], ["Tb", 0.8826, 0.2717, 0.0527], ["O", 0.0746, 0.6108, 0.1027], ["Tb", 0.6583, 0.186, 0.8275], ["O", 0.3307, 0.1433, 0.5822], ["O", 0.3017, 0.8633, 0.6173], ["O", 0.4863, 0.8431, 0.852], ["O", 0.9234, 0.1547, 0.2419], ["Tb", 0.0342, 0.9604, 0.1729], ["O", 0.1502, 0.3871, 0.107], ["O", 0.8803, 0.3981, 0.1967], ["Tb", 0.0916, 0.1224, 0.8674], ["O", 0.5605, 0.5421, 0.9554], ["Tb", 0.306, 0.8507, 0.18], ["O", 0.0793, 0.4873, 0.302], ["O", 0.297, 0.869, 0.3705], ["O", 0.5628, 0.5389, 0.7348], ["O", 0.5411, 0.13, 0.9817], ["O", 0.9211, 0.1922, 0.5039], ["Tb", 0.5537, 0.0418, 0.1571], ["Tb", 0.5018, 0.4406, 0.5707], ["Tb", 0.3927, 0.0375, 0.9019], ["Tb", 0.1432, 0.8372, 0.4761], ["O", 0.6371, 0.7818, 0.3977], ["Si", 0.1433, 0.5086, 0.1808], ["O", 0.8951, 0.4652, 0.7538], ["O", 0.9107, 0.4343, 0.4388], ["O", 0.2252, 0.9901, 0.8017], ["O", 0.4453, 0.4359, 0.3753], ["Tb", 0.7413, 0.0982, 0.5256], ["Tb", 0.2701, 0.0832, 0.3857], ["O", 0.7433, 0.6988, 0.9943], ["Tb", 0.3959, 0.6954, 0.7047], ["O", 0.3916, 0.6004, 0.5414], ["O", 0.2074, 0.0436, 0.2127]]}, "run_times": ["r²SCAN and HSE06 on the channel's crystal in our DFT code (4 atoms): 11 s on 16 vCPUs (Intel Xeon).", "melt, quench and vibrations of the glass with PET-MAD, 6 runs (104 atoms): 1,886 to 2,023 s each on 4 vCPUs (AMD EPYC).", "r²SCAN relaxation of the glass in our DFT code, 6 runs (104 atoms): 145 to 637 s each on 16 vCPUs (AMD EPYC, Intel Xeon).", "levels of the glass in our DFT code, once with HSE06 and twice with dielectric-dependent PBE0, 6 runs (104 atoms): 287 to 531 s each on 16 vCPUs (Intel Xeon).", "melt and quench of the insulator on the channel with PET-MAD, 10 runs (281 atoms): 754 to 1,422 s each on 16 vCPUs (AMD EPYC, Intel Xeon).", "r²SCAN relaxation of the stack in our DFT code, 10 runs (371 atoms): 387 to 1,198 s each on 16 vCPUs (Intel Xeon)."]}